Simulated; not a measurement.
{"formula": "Na2MnH9", "space_group": "P-62m", "property": "refractive index and optical absorption", "method": {"name": "r²SCAN by independent particles, moved to HSE06's gap, without excitons, local fields, phonons or spin–orbit coupling", "program": "dft", "known_error": "In our tests on 54 crystals with direct gaps over 1.2 eV, it missed the refractive index measured below the gap by 3% on average, while Abbe numbers were about a quarter too high, and absorption near the edge was often only half the measured."}, "notes": ["The onsets share the error of HSE06's gap. In our tests on eight compounds of Cr, Fe, Co or Ni without moments, HSE06's gap was always wider than the measured one, by 0.5 to 2.3 eV, about as much as it lay above plain r²SCAN's.", "The remaining notes are on the crystal's structure and ground state.", "The gap in r²SCAN is typically 20 to 30% too narrow, by our tests."], "structure": {"cell": {"a": 8.295, "c": 4.863}, "sites": [["Na", "3f", 0.4018, 0, 0], ["Na", "3g", 0.735, 0, 0.5], ["Mn", "1a", 0, 0, 0], ["Mn", "2d", "1/3", "2/3", 0.5], ["H", "3f", 0.8175, 0, 0], ["H", "6i", 0.1332, 0, 0.219], ["H", "6k", 0.1409, 0.4973, 0.5], ["H", "12l", 0.2129, 0.6837, 0.2736]], "relaxed_in": "r²SCAN", "starting_structure": "a guess, made by putting other elements into a known structure and scaling its cell"}, "values": {"refractive_index_at_long_wavelengths": 1.81, "electronic_permittivity": 3.27, "refractive_index_at_589_nm": 1.84, "birefringence_at_long_wavelengths": 0.001, "birefringence_at_589_nm": 0.0, "abbe_number": 33, "onset_of_direct_absorption_at_1_per_μm_eV": 5.57, "onset_above_band_gap_eV": 0.32, "onset_of_direct_absorption_at_10_per_μm_eV": 5.92, "direct_absorption_at_589_nm_per_μm": 0, "efficiency_of_an_ideal_solar_cell_0.5_μm_thick_by_direct_absorption_percent": 0.0}, "ground_state": {"method": "r²SCAN", "program": "dft", "energy_above_hull_meV_per_atom": 0, "magnetic_order": "none"}, "notes_on_the_results": {"notes": ["Every transition is moved up by 1.12 eV, which makes the least direct gap 5.30 eV, as in HSE06. The band gap in HSE06 is 5.25 eV, and without phonons nothing is absorbed between the two.", "The transition across r²SCAN's least direct gap, at A, is forbidden or nearly so: its Kane energy 2|p|²/m is under 0.01 eV. The first transition at that point whose mean Kane energy is 1 eV or more lies 1.68 eV higher.", "Some polarisation reaches 1 per μm at 5.52 eV, and at 5.86 eV all of them do, a spread of 0.34 eV. By axis, it is first reached at 5.52 eV across c and 5.86 eV along c.", "Up to 12 eV, the mean ε₂, smoothed by 0.1 eV, has a peak of 7.3 at 8.6 eV."]}, "run_times": {"this_property": ["HSE06 single point with band energies (36 atoms, 36 k-points, bands at 2 k-points): 52 s on 16 vCPUs (Intel Xeon).", "r²SCAN single point with independent-particle optics (36 atoms, 96 k-points, 156 bands, k·p interpolation between the k-points): 78 s on 4 vCPUs (Intel Xeon).", "r²SCAN single point with independent-particle optics (36 atoms, 96 k-points, 1 k-point for the optics, 67 empty bands): 32 s on 4 vCPUs (Intel Xeon).", "Together these used 21 vCPU-minutes."]}}